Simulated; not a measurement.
{"step": "Ru(CH3CH)Cp(CO)2* → RuCp(CO)2* + CH3CH*", "abbreviations": {"Cp": "cyclopentadienyl, C5H5"}, "face": "Ru(0001)", "about": "Part of a network of reactions for the thermal atomic layer deposition of Ru on itself. The slab was cut from the crystal at rev-vdW-DF2's lattice (a = 2.711, c = 4.276 Å), and is 6.4 Å thick, with its lowest 50% of atoms held. In rev-vdW-DF2's tests of this slab with Cl, CO and an adatom, a finer k-mesh than the energies' moved an energy of adsorption by up to 0.01 eV (0.5%), a wider cell (where the site was the same) by 0.01 eV (0.6%), and more held layers by 0.07 eV (3.3%), where the percentages are of those energies' mean size.", "method": "Plane-wave PAW DFT in our DFT code. rev-vdW-DF2 made the structures and vibrations, from starts that learned potentials proposed, and r²SCAN+rVV10, optB88-vdW and RPBE are single points on those structures. optB88-vdW is close kin to rev-vdW-DF2, so their agreement shows little, and RPBE has no dispersion, so it binds large fragments too weakly. A star marks what is adsorbed. Each fragment is alone in its cell on a clean face, where a film that grows is crowded and rough. Energies are electronic, with no zero-point energy unless they say so. The slab is Ru100, with its lowest 50 atoms held, in a cell of 1.59 nm² by 25 Å, with a dipole correction. Its k-mesh is 2×2 shifted for structures and 3×3 shifted for energies, which are extrapolated from a Gaussian smearing of 0.2 eV. Each energy had a search for lower electronic states. rev-vdW-DF2's also tested for a magnet, and the other methods have spin only where it found one. Wavenumbers are with the slab held still, so by the reduced mass the stretch of a bond to one of its atoms is too low, by up to about half where that atom is much the lighter. Reactants and products are each at their lowest found, and apart, from runs that aren't among those timed here. Atoms count as bonded within 1.22 times the sum of their covalent radii plus 0.1 Å, and hollows of different stacking aren't told apart.", "search": "The learned potential PET-MAD began 18 scans and 40 guesses with the bonds half made, and refined the lowest, which it also tried at 24 other places. Another learned potential climbed from 32 copies of the lowest tops. DFT tried 3 of the lowest paths, and a lower one may exist. Moves between sites and conformers are taken to be faster than the step. One calculator jumped between all these structures, which is the likely cause of any warning on its trajectory's energy.", "known_errors": ["Against 15 barriers of small molecules on Ru, Rh, Ir and NiAl, derived from measurements (three are those of functionals that match molecular beams, one of them RPBE), the mean absolute error was 0.41 eV (46% of the mean size) in rev-vdW-DF2, 0.50 (55%) in r²SCAN+rVV10, 0.35 (39%) in optB88-vdW and 0.16 (18%) in RPBE. On average rev-vdW-DF2 put the 7 from the gas 0.56 eV (77%) too low, the 5 splittings on the surface 0.29 eV (31%) too low and the 3 recombinations 0.28 eV (22%) too high. In rev-vdW-DF2, 29 differences between them of over 0.2 eV (0.87 on average) were 58% off, and 86% had the right sign. So rev-vdW-DF2 missed our pass mark (0.2 eV and 25%, with differences under 50% off and 85% right in sign). RPBE met it. Trends between faces are barely tested. No measured case had a halogen, a precursor or a large ligand, or was on Mo or a silicide.", "In all 26 whole reactions that were checked against tabulated enthalpies (of metal halides, carbonyls and RuO₄), all four methods put the way from the gaseous precursor to the film too far uphill, by a mean 1.6 to 1.9 eV a molecule (47% to 57% of the mean size). Their spread doesn't show this error, and how it's shared among the steps is unknown.", "A random 162 steps were searched again on PET-MAD alone, about three times as hard and from another seed. In rev-vdW-DF2 its top was over 0.1 eV lower (about 14% of a typical barrier) in 24, and that much higher in 11. Only 10 of the lower ones were converged saddles that lead to the products, and those were at most 0.5 eV lower.", "As a test of the program alone, VASP made r²SCAN+rVV10 single points on the same structures for 1099 steps of smaller fragments without spin. Its barriers differed from our DFT code's by a mean 0.004 eV (0.6% of their mean size), and by at most 0.03."], "outcome": "The top is a saddle that was converged on DFT's forces, with a negative curvature along its mode. DFT relaxations from its two sides gave the structures before and after it. Those could stop at 0.05 eV/Å, so either may be a shelf and no true minimum.", "rates": {"about": "By transition-state theory, at kT/h over the highest in free energy of the top and the two sides, with no tunnelling, diffusion or count of equivalent paths. Where two fragments meet, a constant is per site, and is to be multiplied by both coverages. The adsorbate's atoms vibrate harmonically on a rigid slab, with imaginary modes and those under 50 cm⁻¹ raised to that, which understates the entropy of what is loosely bound.", "°C": [200, 300, 400], "backward": {"rev-vdW-DF2_zero_point_change_to_the_top_eV": 0.0, "rev-vdW-DF2_prefactor_over_the_top_at_300_°C_per_s": "3.7e+11", "log10_rate_constant_per_s": {"rev-vdW-DF2": [1.5, 3.2, 4.4], "r²SCAN+rVV10": [1.2, 3.0, 4.2], "optB88-vdW": [1.1, 2.9, 4.1], "RPBE": [-1.5, 0.7, 2.3], "range": [3.0, 2.5, 2.1], "range_without_RPBE": [0.4, 0.3, 0.3]}}}, "in_rev-vdW-DF2": {"apart": {"Ru(CH3CH)Cp(CO)2*": "Ru to 3 Ru; C to 2 Ru; H to 1 Ru; C to 3 Ru (×2); O to 1 Ru (×2)", "RuCp(CO)2*": "Ru to 3 Ru; C to 3 Ru (×2); O to 1 Ru (×2)", "CH3CH*": "C to 3 Ru; H to 1 Ru"}, "along_the_path": {"before": {"eV_against_the_top_on_the_structures_mesh": -0.05, "parting_Ru1–C12_Å": 2.21, "bonded": "Ru to 3 Ru; C to 2 Ru; H to 1 Ru (×2); C to 3 Ru (×2); O to 1 Ru (×2)"}, "top": {"eV_against_the_top_on_the_structures_mesh": 0.0, "parting_Ru1–C12_Å": 2.5, "bonded": "Ru to 3 Ru; C to 3 Ru (×3); H to 1 Ru (×2); C to 1 Ru; O to 1 Ru (×2)"}, "after": {"eV_against_the_top_on_the_structures_mesh": -0.04, "parting_Ru1–C12_Å": 2.89, "bonded": "Ru to 3 Ru; C to 3 Ru (×3); H to 1 Ru (×2); C to 1 Ru; O to 1 Ru (×2)"}}, "at_the_top": {"bonds_to_the_slab_Å": {"Ru1–Ru(s)": [2.73, 2.84, 2.84], "C12–Ru(s)": [2.04, 2.22, 2.32], "H13–Ru(s)": [1.9], "C14–Ru(s)": [2.43], "H16–Ru(s)": [1.89], "C18–Ru(s)": [2.15, 2.15, 2.27], "O19–Ru(s)": [2.15], "C20–Ru(s)": [2.07, 2.18, 2.21], "O21–Ru(s)": [2.13]}, "own_bonds_Å": {"Ru1–C2": 2.26, "Ru1–C4": 2.26, "C2–C4": 1.42, "Ru1–C6": 2.25, "C4–C6": 1.43, "Ru1–C8": 2.26, "C6–C8": 1.43, "Ru1–C10": 2.26, "C2–C10": 1.44, "C8–C10": 1.42, "Ru1–C12": 2.5, "C12–H13": 1.17, "C12–C14": 1.5, "C14–H16": 1.19, "Ru1–C18": 2.0, "C18–O19": 1.26, "Ru1–C20": 2.03, "C20–O21": 1.27}, "bader_charge_e": -1.19, "bader_charges_e": {"Ru1": 0.67, "C2": -0.1, "C4": -0.09, "C6": -0.08, "C8": -0.07, "C10": -0.1, "C12": -0.41, "C14": -0.04, "C18": 0.34, "O19": -1.06, "C20": 0.3, "O21": -1.06}, "work_function_eV": {"clean": 5.29, "with_it": 4.22}, "d_band_centre_of_the_bonded_atoms_when_clean_eV": -1.46, "largest_move_of_a_slab_atom_Å": 0.23, "wavenumbers_cm-1": "102i 51 65 91 110 120 142 152 159 179 289 298 305 309 324 328 336 350 366 392 399 416 463 501 560 570 577 739 806 808 815 826 850 895 918 957 966 986 1007 1039 1050 1053 1110 1234 1247 1317 1319 1338 1349 1370 1387 1407 1417 1549 2020 2246 2931 3022 3137 3146 3151 3161 3168", "structure_Å": "Ru1 0.00 0.00 2.45; C2 -1.06 -0.84 4.27; H3 -2.01 -1.37 4.23; C4 0.23 -1.43 4.19; H5 0.45 -2.48 4.02; C6 1.20 -0.38 4.31; H7 2.28 -0.51 4.25; C8 0.51 0.86 4.48; H9 0.97 1.84 4.57; C10 -0.88 0.58 4.45; H11 -1.67 1.32 4.55; C12 -2.36 -0.01 1.61; H13 -2.43 -1.15 1.87; C14 -3.36 0.73 2.45; H15 -3.82 0.11 3.24; H16 -4.34 1.10 1.89; H17 -2.97 1.67 2.86; C18 0.22 1.80 1.61; O19 0.19 2.94 2.14; C20 1.54 -0.95 1.53; O21 2.53 -1.53 2.07; Ru(s) 1.56 0.84 0.23; Ru(s) 0.18 -1.59 0.10; Ru(s) -1.21 0.81 0.14; Ru(s) -2.53 -1.55 0.02; Ru(s) -3.89 0.81 0.08; Ru(s) 0.19 3.24 0.01; Ru(s) 2.97 -1.56 -0.01"}}, "notes": ["Whatever has over nine atoms other than H is in a wider cell than the rest. Each energy is taken against its own cell's clean slab."], "run_times": ["a search for a fragment's poses with the learned potential PET-MAD (121 atoms): 473 s on 16 vCPUs (AMD EPYC).", "a search for a step's saddles with the learned potential PET-MAD (121 atoms): 1,185 s on 16 vCPUs (AMD EPYC).", "rev-vdW-DF2 search for a saddle and its ends in our DFT code, with the learned potential PET-MAD choosing the steps (121 atoms): 1,313 s on 16 vCPUs (AMD EPYC).", "rev-vdW-DF2 relaxation of a slab in our DFT code (100 atoms): 82 s on 16 vCPUs (AMD EPYC).", "rev-vdW-DF2 single point on a slab in our DFT code, with a search for lower electronic states, 3 runs (100 to 121 atoms): 47 to 809 s each on 16 vCPUs (AMD EPYC).", "r²SCAN+rVV10 single point on a slab in our DFT code, with a search for lower electronic states, 2 runs (100 to 121 atoms): 266 to 326 s each on 16 vCPUs (AMD EPYC).", "optB88-vdW single point on a slab in our DFT code, with a search for lower electronic states, 2 runs (100 to 121 atoms): 78 to 124 s each on 16 vCPUs (AMD EPYC).", "RPBE single point on a slab in our DFT code, with a search for lower electronic states, 2 runs (100 to 121 atoms): 54 to 72 s each on 16 vCPUs (AMD EPYC).", "searches for saddles and their ends with a learned potential, and not DFT (121 atoms): 29 s on one shared H100.", "rev-vdW-DF2 force constants of an adsorbate by finite differences in our DFT code, 4 runs (121 atoms): 908 to 1,180 s each on 16 vCPUs (AMD EPYC)."]}